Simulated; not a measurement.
{"formula": "TlClO4", "space_group": "Pnma", "property": "band gap", "method": {"name": "HSE06, without phonons or spin–orbit coupling, but for the values that name the coupling", "program": "dft", "known_error": "In our tests on ten halides of Tl or Pb, HSE06 without spin–orbit coupling missed the measured gap by 0.3 eV on average, either way."}, "notes": ["The change that spin–orbit coupling makes to the gap is from HSE06 made self-consistent with it.", "In our tests on five halides of Tl or Pb, HSE06's gap with the coupling was 0.4 to 1.0 eV narrower than the measured one.", "Coordinates of k are in the reciprocal axes of the conventional cell."], "caution": "The crystal's structure or ground state is in some doubt; see the notes after the results.", "values": {"band_gap_eV": 6.21, "gap_type": "indirect", "valence_top_at": "Γ", "conduction_bottom_at": "zone-boundary point k = (0, 0.5, 0.5)", "least_direct_gap_eV": 6.47, "least_direct_gap_at": "zone-boundary point k = (0, 0.5, 0.5)", "band_gap_with_spin_orbit_eV": 5.95, "least_direct_gap_with_spin_orbit_eV": 6.14}, "structure": {"cell": {"a": 9.28, "b": 5.77, "c": 7.476}, "sites": [["Tl", "4c", 0.1782, 0.25, 0.1673], ["Cl", "4c", 0.0723, 0.25, 0.6901], ["O", "4c", 0.192, 0.25, 0.5652], ["O", "4c", 0.4369, 0.25, 0.9041], ["O", "8d", 0.0822, 0.045, 0.8035]], "relaxed_in": "r²SCAN", "starting_structure": "a calculated one from the Materials Cloud three-dimensional crystals database, as copied in the data set Massive Atomic Diversity"}, "ground_state": {"method": "r²SCAN", "program": "dft", "energy_above_hull_meV_per_atom": 104, "band_gap_eV": 5.35, "band_gap_with_spin_orbit_eV": 5.07, "magnetic_order": "none"}, "notes_on_the_results": {"notes": ["The remaining notes are on the crystal's structure and ground state.", "Learned potentials relaxed some other structures of this formula and put them higher, and DFT didn't calculate them, so one may still be lower."]}, "run_times": {"this_property": ["HSE06 single point with band energies, 2 runs (24 atoms): 18 s (12 k-points, bands at 1 k-point) and 26 s (18 k-points, bands at 7 k-points) on 16 vCPUs (AMD EPYC).", "HSE06+SOC single point with band energies (24 atoms, 12 k-points, bands at 1 k-point): 81 s on 32 vCPUs (AMD EPYC).", "Together these used 55 vCPU-minutes."]}}